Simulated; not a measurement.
{"formula": "Sr2YbIrO6", "space_group": "P2_1/c", "property": "Bader charges", "method": {"name": "r²SCAN, with Bader's analysis of the density", "program": "our DFT code", "known_error": "In our tests on over 100 crystals, our DFT code's and VASP's mean charges of an element differed by 0.01 e in the median, and by about 0.3 e at most, in perchlorates, where our DFT code's match a calculation with all the electrons."}, "notes": ["A Bader charge is not an oxidation state: in a salt it's usually smaller, and in an alloy it also counts how the atoms share the space.", "Our own script averages the atoms' charges, and gives any maximum of the density on a bond between two like atoms of a non-metal or metalloid to those atoms.", "Electrons between the atoms, as in an electride, count as an atom's unless the density has a maximum there.", "The values leave out spin–orbit coupling.", "The remaining notes are on the crystal's structure and ground state.", "r²SCAN binds trivalent Yb too weakly, by about 0.6 eV for each Yb atom beyond its usual error, and divalent YbCl₂ by 0.4, in our tests against measurement. It also puts Yb's filled 4f levels too high, which narrows the gap of a compound of divalent Yb or closes it.", "The magnetic orders were compared without spin–orbit coupling, which is strong on Ir, and can change which is lowest.", "r²SCAN can give a metal moments that are too large, or that the real one lacks, and can choose the wrong order."], "caution": "The crystal's structure or ground state is in some doubt; see the notes after the results.", "values": {"mean_charges_e": {"Sr": 1.63, "Yb": 2.06, "Ir": 2.07, "O": -1.23}, "mean_basin_volumes_Å3": {"Sr": 16.4, "Yb": 11.7, "Ir": 11.0, "O": 13.2}}, "structure": {"cell": {"a": 5.756, "b": 5.755, "c": 9.936, "beta": 125.03}, "sites": [["Sr", "4e", 0.2572, 0.03, 0.7515], ["Yb", "2a", 0, 0, 0], ["Ir", "2d", 0.5, 0, 0.5], ["O", "4e", 0.1973, 0.0122, 0.2637], ["O", "4e", 0.2664, 0.7031, 0.0339], ["O", "4e", 0.333, 0.229, 0.0359]], "relaxed_in": "r²SCAN", "starting_structure": "a guess, made by putting other elements into another crystal's structure, and relaxing or resizing it with learned potentials"}, "ground_state": {"method": "r²SCAN", "program": "our DFT code", "energy_above_hull_meV_per_atom": 0, "magnetic_order": "ferromagnetic"}, "notes_on_the_results": {"notes": ["The remaining notes are on the crystal's structure and ground state.", "With an open 4f shell on Yb, the crystal may really have a gap: in our tests r²SCAN left none in NaYbS₂, to which HSE06 gave 2.2 eV."]}, "run_times": {"this_property": ["Our DFT code, r²SCAN single point with Bader charges, with its SCF unconverged (20 atoms, 384 k-points, spin-polarised): 8.5 min on 16 vCPUs (Intel Xeon).", "Our DFT code, r²SCAN single point with Bader charges (20 atoms, 384 k-points, spin-polarised): 11 min on 32 vCPUs (Intel Xeon).", "Together these used 8.1 vCPU-hours."]}}